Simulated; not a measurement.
{"formula": "AcFeTeO6", "space_group": "P-31c", "property": "refractive index and optical absorption", "method": {"name": "r²SCAN+U by independent particles, moved to HSE06's gap, without excitons, local fields, phonons or spin–orbit coupling", "program": "dft", "known_error": "We have no test on magnets, and in our tests on 54 other crystals with direct gaps over 1.2 eV, it missed the refractive index measured below the gap by 3% on average."}, "notes": ["In a magnet one shift for all transitions is crude, and those within an ion's own shell, which colour many such crystals, are missing. If p, d or f levels of Te form a band edge, spin–orbit coupling mixes them, which can brighten a weak or forbidden transition, though not one that parity forbids, and can shrink the spread between polarisations.", "The onsets share the error of HSE06's gap. In our tests on 44 magnetic insulators of 3d metals, HSE06 missed the measured gap, mostly an edge of absorption, by 0.7 eV on average, and was usually too wide.", "The remaining notes are on the crystal's structure and ground state.", "In our tests on oxides, the gap in r²SCAN with a U missed measured ones by 0.5 eV on average, and was about as often too wide as too narrow.", "r²SCAN+U can choose the wrong magnetic order, or give one to a crystal that really has none."], "caution": "Some of these results are doubtful; see the notes after them.", "structure": {"cell": {"a": 5.25, "c": 10.739}, "sites": [["Fe", "2c", "1/3", "2/3", 0.25], ["Ac", "2b", 0, 0, 0], ["Te", "2d", "2/3", "1/3", 0.25], ["O", "12i", 0.0143, 0.3852, 0.6477]], "relaxed_in": "r²SCAN+U (U = 2.5 eV on Fe)", "starting_structure": "a guess, made by putting other elements into another crystal's structure, and relaxing or resizing it with learned potentials"}, "values": {"refractive_index_at_long_wavelengths": 1.91, "electronic_permittivity": 3.67, "refractive_index_at_589_nm": 1.95, "refractive_index_at_589_nm_by_polarisation": {"across c": 1.97, "along c": 1.92}, "birefringence_at_long_wavelengths": 0.047, "birefringence_at_589_nm": 0.055, "abbe_number": 31, "onset_of_direct_absorption_at_1_per_μm_eV": 3.83, "onset_above_band_gap_eV": 0.09, "onset_of_direct_absorption_at_10_per_μm_eV": 4.85, "direct_absorption_at_589_nm_per_μm": 0, "efficiency_of_an_ideal_solar_cell_0.5_μm_thick_by_direct_absorption_percent": 0.1}, "ground_state": {"method": "r²SCAN+U", "program": "dft", "energy_above_hull_meV_per_atom": 0, "magnetic_order": "antiferromagnetic"}, "notes_on_the_results": {"notes": ["Every transition is moved up by 1.04 eV, which makes the least direct gap 3.82 eV, as in HSE06. The band gap in HSE06 is 3.74 eV, and without phonons nothing is absorbed between the two.", "The transition across r²SCAN+U's least direct gap is forbidden or nearly so: its Kane energy 2|p|²/m is under 0.01 eV. The first transition at that point whose mean Kane energy is 1 eV or more lies 2.13 eV higher.", "Some polarisation reaches 1 per μm at 3.82 eV, and at 4.09 eV all of them do, a spread of 0.27 eV. By axis, it is first reached at 3.83 eV across c and 3.98 eV along c. In between, the strongest absorption falls back to 1.7 per μm, at 3.92 eV.", "Up to 11 eV, the mean ε₂, smoothed by 0.1 eV, has peaks of 0.34 at 4.1 eV, 1.8 at 5.1 eV, 3.3 at 5.9 eV and 2.6 at 6.7 eV.", "The order of its spins splits polarisations that the given structure makes alike, so the spread of the onsets is unsure, and the birefringence may owe something to that order."]}, "run_times": {"this_property": ["HSE06 single point with band energies (36 atoms, 8 k-points, bands at 3 k-points, spin-polarised): 2.6 min on 32 vCPUs (Intel Xeon).", "r²SCAN+U single point with independent-particle optics, 2 runs (36 atoms, 96 k-points, spin-polarised): 4.2 min (1 k-point for the optics, 125 empty bands) and 89 min (177 empty bands, k·p interpolation between the k-points) on 16 vCPUs.", "Together these used 26 vCPU-hours."]}}